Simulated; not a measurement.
{"formula": "CsCuBr2Cl", "space_group": "I4/mmm", "property": "band gap", "method": {"name": "HSE06, without phonons or spin–orbit coupling, but for the values that name the coupling", "program": "dft", "known_error": "In our tests on 80 compounds of Cu or Ag, HSE06 missed the measured gap by 0.35 eV on average, and was usually too narrow."}, "notes": ["HSE06's band edges were sought on its k-mesh, at points where the ground state's bands lie at or near their edges, and where its own levels pointed to a narrower gap. So a place that symmetry doesn't fix is usually taken from those bands, and is only rough.", "The change that spin–orbit coupling makes to the gap is from HSE06 made self-consistent with it.", "Coordinates of k are in the reciprocal axes of the conventional cell."], "structure": {"cell": {"a": 7.294, "c": 10.625}, "sites": [["Cs", "4d", 0, 0.5, 0.25], ["Cu", "2a", 0, 0, 0], ["Cu", "2b", 0, 0, 0.5], ["Br", "8h", 0.2306, 0.2306, 0], ["Cl", "4e", 0, 0, 0.2944]], "relaxed_in": "r²SCAN+rVV10", "starting_structure": "a calculated one from the Open Quantum Materials Database"}, "values": {"band_gap_eV": 0.38, "gap_type": "indirect", "valence_top_at": "near k = (0.4, 0, 0)", "conduction_bottom_at": "near k = (0.49, 0, 0)", "least_direct_gap_eV": 0.42, "least_direct_gap_at": "near k = (0.45, 0, 0)", "band_gap_with_spin_orbit_eV": 0.38, "valence_top_with_spin_orbit_at": "near k = (0.35, 0, 0.02)", "least_direct_gap_with_spin_orbit_eV": 0.42}, "ground_state": {"method": "r²SCAN+rVV10", "program": "dft", "energy_above_hull_meV_per_atom": 0, "band_gap_eV": 0.12, "magnetic_order": "none"}, "notes_on_the_results": {"notes": ["At their nearest, the two edges' k-points lie 0.08 Å⁻¹ apart."]}, "run_times": {"this_property": ["HSE06 single point with band energies, 6 runs (10 atoms): from 21 s (3×3×3 k-mesh, bands at 5 k-points) to 48 s (75 k-points, bands at 11 k-points) on 16 vCPUs (Intel Xeon), summing to 3.0 min.", "HSE06 single point, 2 runs (10 atoms): 9 s (3×3×3 k-mesh) and 21 s (75 k-points) on 16 vCPUs (Intel Xeon).", "r²SCAN+SOC single point with band energies (10 atoms, 75 k-points, with a search for the band edges over many further k-points): 19 s on 16 vCPUs (Intel Xeon).", "HSE06+SOC single point with band energies, 3 runs (10 atoms, 3×3×3 k-mesh): from 2.5 min (bands at 4 k-points) to 3.3 min (bands at 11 k-points) on 16 vCPUs (Intel Xeon), summing to 8.7 min.", "r²SCAN single point, 2 runs (10 atoms): 9 s (75 k-points) and 11 s (5×5×5 k-mesh) on 4 vCPUs (Intel Xeon).", "r²SCAN single point with band energies, 3 runs (10 atoms, 75 k-points): from 11 s (bands at 15 k-points) to 27 s (bands at 62 k-points) on 4 vCPUs (Intel Xeon), summing to 52 s.", "Together these used 3.4 vCPU-hours."]}}